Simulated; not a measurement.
{"formula": "Bi0.75Sb1.25S3", "space_group": "Pnma", "property": "random alloy", "of": {"alloy": "(Bi1-xSbx)2S3", "x": 0.625}, "method": {"name": "r²SCAN+rVV10 on a special quasirandom cell of 120 atoms, at 0 K and without the entropy of mixing; the gap is HSE06's without spin–orbit coupling, self-consistent on one k-point, plus what a dense mesh adds in the end members, and with degenerate band edges averaged", "program": "The DFT code, and icet 4.0 for the arrangement", "known_error": "In our tests on 56 compounds of Tl, Pb or Bi, HSE06 without spin–orbit coupling missed the measured gap by 0.5 eV on average, and was usually too wide; in 15 alloys, mostly of tetrahedral semiconductors, its bowing was 0.2 eV off on average."}, "notes": ["A point with no name holds a band edge of an end member, and in the alloy may lie on a valley's slope.", "The distances are means over each shared site's 3 or 5 nearest atoms.", "Bi is spread evenly over 2 kinds of site, though real atoms may prefer one.", "Coordinates of k are in the reciprocal axes of the conventional cell."], "caution": "Some of these results are doubtful; see the notes after them.", "values": {"band_gap_eV": 1.96, "band_gap_with_spin_orbit_eV": 1.68, "gap_type": null, "valence_top_at": "Γ", "conduction_bottom_at": "zone-boundary point k = (0, 0, 0.5)", "least_direct_gap_eV": 1.96, "gaps_to_the_conduction_edge_at_other_points_eV": {"near k = (0, 0.26, 0)": 2.09, "near k = (0.33, 0, 0)": 2.27}, "bowing_at_this_x_eV": 0.15, "bowing_with_spin_orbit_eV": 0.5, "end_members_gaps_in_this_structure_eV": {"Bi2S3": 1.98, "Sb2S3": 1.82}, "mixing_energy_meV_per_atom": 0.5, "interaction_parameter_eV_per_shared_site": 0.005, "formation_energy_eV_per_atom": -0.369, "density_g_per_cm3": 5.4, "volume_Å3_per_atom": 24.91, "volume_above_vegards_law_percent": 0.2, "mean_nearest_neighbour_distances_Å": {"Bi–S": 2.75, "Sb–S": 2.65}}, "structure": {"cell": {"a": 11.447, "b": 3.903, "c": 11.151}, "sites": [[{"Bi": 0.375, "Sb": 0.625}, "4c", 0.0238, 0.25, 0.1735], [{"Bi": 0.375, "Sb": 0.625}, "4c", 0.3477, 0.25, 0.9654], ["S", "4c", 0.0491, 0.25, 0.6254], ["S", "4c", 0.2084, 0.25, 0.3081], ["S", "4c", 0.3769, 0.25, 0.559]], "relaxed_in": "r²SCAN+rVV10", "starting_structure": "one between the relaxed Bi2S3 and Sb2S3, both begun in the structure of Bi2S3, which is a measured one from the Crystallography Open Database"}, "ground_state": {"method": "r²SCAN+rVV10", "program": "dft", "energy_above_hull_meV_per_atom": 0}, "notes_on_the_results": {"notes": ["The direct and indirect gaps are too close to tell which is the smaller.", "The gap with spin–orbit coupling is HSE06's, less the 0.28 eV that the coupling takes from r²SCAN+rVV10's gap in this cell.", "The bowing is of the gap from Γ to zone-boundary point k = (0, 0, 0.5), which is 2.27 eV in Bi2S3 and 1.82 in Sb2S3.", "The structure is the supercell's average, in Bi2S3's symmetry, and the atoms lie up to 0.20 Å from its sites. A learned potential took the relaxation's first steps, and DFT finished it.", "The formation energy is relative to rhombohedral Sb, rhombohedral Bi and orthorhombic S₈."]}, "run_times": {"this_property": ["r²SCAN+rVV10 single point, 2 runs (20 atoms): 8 s (12 k-points) and 31 s (20 k-points, spin-polarised) on 4 vCPUs.", "r²SCAN+rVV10 relaxation (20 atoms, 20 k-points, 7 steps): 17 s on 4 vCPUs (AMD EPYC 9R45).", "r²SCAN+rVV10 relaxation (20 atoms, 90 k-points, 2 steps): 17 s on 16 vCPUs (AMD EPYC).", "r²SCAN+rVV10 single point with band energies, 3 runs (20 atoms, 20 k-points): from 5 s (bands at 22 k-points) to 8 s (bands at 59 k-points) on 16 vCPUs (AMD EPYC), summing to 20 s.", "r²SCAN+rVV10 single point with band energies, 2 runs (20 atoms, 20 k-points, bands at 10 k-points): 9 to 11 s each on 4 vCPUs (AMD EPYC).", "r²SCAN+rVV10+SOC single point with band energies, 2 runs (20 atoms, 12 k-points): 13 s (bands at 16 k-points) and 18 s (with a search for the band edges over many further k-points) on 16 vCPUs (AMD EPYC).", "The learned potential PET-MAD, first guess at the structure, which DFT may not use (20 atoms): 12 s on 4 vCPUs (Intel Xeon).", "r²SCAN+rVV10 single point, 4 runs (20 atoms): from 31 s to 54 s (both of those: 48 k-points) on 4 vCPUs (Intel Xeon), summing to 2.5 min.", "r²SCAN+rVV10 relaxation, 4 runs: from 7 s (20 atoms, 12 k-points, 6 steps) to 3.2 min (120 atoms, 2×2×2 k-mesh, 7 steps) on 16 vCPUs (Intel Xeon), summing to 4.0 min.", "r²SCAN+rVV10 relaxation (20 atoms, 12 k-points, 7 steps): 43 s on 4 vCPUs (Intel Xeon).", "r²SCAN+rVV10 single point with band energies, 4 runs: from 6 s (20 atoms, 20 k-points, bands at 18 k-points) to 86 s (120 atoms, 1 k-point, bands at 4 k-points) on 16 vCPUs (Intel Xeon), summing to 1.9 min.", "r²SCAN+rVV10 single point with band energies, 4 runs (20 atoms): from 12 s to 23 s (both of those: 20 k-points, bands at 8 k-points) on 4 vCPUs (Intel Xeon), summing to 63 s.", "The learned potential PET-MAD, relaxations of the shaken end members, with the choice of their supercell (120 atoms): 51 s on 4 vCPUs (Intel Xeon).", "HSE06 single point with band energies, 2 runs (20 atoms, bands at 5 k-points): 20 s (32 k-points) and 21 s (24 k-points) on 32 vCPUs (Intel Xeon).", "HSE06 single point with band energies, 2 runs (20 atoms, 6 k-points, bands at 5 k-points): 47 to 60 s each on 16 vCPUs (Intel Xeon).", "icet and the learned potential PET-MAD, search for a special quasirandom structure, and its relaxation to start DFT from (120 atoms): 76 s on 4 vCPUs (Intel Xeon).", "r²SCAN+rVV10+SOC single point with band energies, 3 runs: from 10 s (20 atoms, 6 k-points, bands at 5 k-points) to 5.5 min (120 atoms, 1 k-point, bands at 2 k-points) on 16 vCPUs (Intel Xeon), summing to 5.8 min.", "HSE06 single point with unfolded bands (120 atoms, 1 k-point, bands at 4 k-points): 63 min on 32 vCPUs (Intel Xeon).", "Together these used 38 vCPU-hours.", "Of these, the runs added for a random alloy's supercell (methods run: r²SCAN+rVV10, a learned potential, HSE06, r²SCAN+rVV10+SOC) used 38 vCPU-hours.", "A calculation may also rest on runs that weren't added for it.", "Its runs, timed or not, include those on its pure end members."]}}